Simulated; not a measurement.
{"formula": "Rb2NaGaBi2", "space_group": "Ibam", "property": "spin–orbit splittings at the band edges", "method": {"name": "r²SCAN with spin–orbit coupling", "program": "dft", "known_error": "In our tests on 11 semiconductors with no atom heavier than tellurium, r²SCAN's split-off energies were typically 5% under the measured ones (in Carrier and Wei, arXiv:cond-mat/0403409), while its gaps are usually too narrow, and its spin splittings have had only one test against measurement (Sakano et al., arXiv:1205.3005)."}, "notes": ["The bands, and so the gap, were made self-consistent with spin–orbit coupling, with no atom moved.", "The crystal has an inversion, which with time reversal keeps every level twofold, so no band's spins are split.", "The remaining notes are on the crystal's structure and ground state.", "The ground state's two gaps alone don't show whether spin–orbit coupling has inverted the bands.", "Without spin–orbit coupling, the gap in r²SCAN+rVV10 of a compound of Pb, Bi or Po can be far wider than the real one, as it is in PbTe and Bi₂Te₃.", "With spin–orbit coupling a gap in r²SCAN+rVV10 is usually too narrow, unless the bands are inverted, so it needn't be nearer the real one than the gap without."], "caution": "Some of these results are doubtful; see the notes after them.", "values": {"r²SCAN_gap_without_the_coupling_eV": 0.64, "r²SCAN_gap_with_the_coupling_eV": 0.17, "valence_top_at": "Γ", "conduction_bottom_at": "Γ", "valence_spin_splitting_meV": 0, "valence_spin_splitting_coefficient_α_eV_Å": 0, "conduction_spin_splitting_meV": 0, "conduction_spin_splitting_coefficient_α_eV_Å": 0}, "structure": {"cell": {"a": 7.308, "b": 16.317, "c": 7.251}, "sites": [["Rb", "8j", 0.2364, 0.1673, 0], ["Na", "4a", 0, 0, 0.25], ["Ga", "4b", 0.5, 0, 0.25], ["Bi", "8j", 0.2077, 0.4037, 0]], "relaxed_in": "r²SCAN+rVV10", "starting_structure": "a calculated one, made by putting other elements into a structure from the Materials Project or the Crystallography Open Database and relaxing it with the learned potential PET-OMat"}, "ground_state": {"method": "r²SCAN+rVV10", "program": "dft", "energy_above_hull_meV_per_atom": 0, "magnetic_order": "none"}, "notes_on_the_results": {"notes": ["In so narrow a gap the coupling may have inverted the bands, which this calculation doesn't check.", "Without the coupling, neither edge is a threefold level that lies clear of the other bands, so no split-off energy is given."]}, "run_times": {"this_property": ["r²SCAN single point, 2 runs (12 atoms): 14 s (32 k-points) and 24 s (96 k-points) on 4 vCPUs (Intel Xeon).", "r²SCAN single point with band energies (12 atoms, 72 k-points, bands at 54 k-points): 17 s on 16 vCPUs (Intel Xeon).", "r²SCAN single point with band energies (12 atoms, 72 k-points, bands at 17 k-points): 28 s on 4 vCPUs (Intel Xeon).", "r²SCAN+SOC single point with band energies (12 atoms, 32 k-points, with a search for the band edges over many further k-points): 55 s on 16 vCPUs (Intel Xeon).", "Together these used 24 vCPU-minutes."]}}